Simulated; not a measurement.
{"formula": "TlReCl6", "space_group": "R-3", "property": "relaxed structure and formation energy", "method": {"name": "r²SCAN+rVV10", "program": "our DFT code"}, "notes": ["The values with spin–orbit coupling rest on a further run, with no atom moved and the spins started along c. All the others leave it out. In our tests on six compounds, our DFT code and VASP differed by 0.01 eV per atom on average in the coupling's effect on the formation energy.", "The hull is built from a list of measured and predicted phases of these elements, in the same method. Most of those were relaxed by a learned potential and then loosely by DFT, which in a few left the potential's cell as it was.", "In our tests the cohesive energies of 22 transition metals missed by 0.4 eV per atom on average, and a compound carries its elements' errors in proportion.", "Without spin–orbit coupling, which lowers free atoms of Tl, Pb, Bi and Po, the cohesive energy is too high.", "The states at the Fermi level are averaged over about 0.1 eV.", "The formation energy is relative to hcp Tl, hcp Re and Cl₂ molecules.", "Without a U, r²SCAN+rVV10 can turn an insulating oxide or halide with moments into a metal.", "The magnetic orders were compared without spin–orbit coupling, which is strong on Re, and can change which is lowest.", "r²SCAN+rVV10 can give a metal moments that are too large, or that the real one lacks, and can choose the wrong order."], "caution": "Some of these results are doubtful; see the notes after them.", "values": {"formation_energy_eV_per_atom": -0.996, "energy_above_hull_meV_per_atom": 9, "cohesive_energy_eV_per_atom": 3.27, "band_gap_eV": 0.0, "states_at_fermi_level_per_eV_per_atom": 0.58, "unenhanced_sommerfeld_coefficient_mJ_per_K2_per_mol_of_atoms": 1.36, "density_g_per_cm3": 5.06, "volume_Å3_per_atom": 24.75, "magnetic_order": "ferromagnetic", "kind_of_order_is_decided_in_this_method": true, "net_moment_μB_per_formula_unit": 2.0, "formation_energy_with_spin_orbit_eV_per_atom": -0.969, "band_gap_with_spin_orbit_eV": 0.0, "states_at_fermi_level_with_spin_orbit_per_eV_per_atom": 0.45, "dimensions_of_bonding": 3, "is_polar": false, "nearest_neighbours_Å": {"Re–Cl": 2.31, "Tl–Cl": 3.33}, "neighbours": {"Tl": "12 Cl (6 at 3.33 and 6 at 3.52 Å) [TlCl₁₂ cuboctahedron]", "Re": "6 Cl at 2.31 Å [ReCl₆ octahedron]", "Cl": "1 Re at 2.31 Å and 2 Tl at 3.33 and 3.52 Å"}, "lowest_mixture_of_other_formulas": [{"formula": "Tl2ReCl6", "space_group": "Fm-3m", "share_of_atoms": 0.562, "formation_energy_eV_per_atom": -1.159, "structure_is_from": "Alexandria"}, {"formula": "ReCl6", "space_group": "R-3", "share_of_atoms": 0.438, "formation_energy_eV_per_atom": -0.808, "structure_is_from": "the Materials Project"}], "energy_above_that_mixture_meV_per_atom": 9}, "structure": {"cell": {"a": 9.135, "c": 8.219}, "sites": [["Tl", "3a", 0, 0, 0], ["Re", "3b", 0, 0, 0.5], ["Cl", "18f", 0.0529, 0.2267, 0.6649]], "relaxed_in": "r²SCAN+rVV10", "before_relaxation": {"source": "a calculated one, made by putting other elements into a structure from the Materials Project or the Crystallography Open Database and relaxing it with the learned potential PET-OMat", "space_group": "R-3", "cell": {"a": 10.247, "c": 8.031}, "sites": [["Tl", "3a", 0, 0, 0], ["Re", "3b", 0, 0, 0.5], ["Cl", "18f", 0.0492, 0.2043, 0.6697]]}}, "notes_on_the_results": {"notes": ["DFT reaches this structure both by itself and after a learned potential has taken the relaxation's first steps. No distortion of lower symmetry was looked for, except any that an order of spins or orbitals brings, so the crystal may be unstable against one.", "Through its 12 Cl, Tl shares faces with 2 Re, edges with 6 Tl, and corners with 6 Re. Through its 6 Cl, Re shares faces with 2 Tl, and corners with 6 Tl.", "The crystal's strongest bonds, judged by their lengths, formed chains before its relaxation, and now form a three-dimensional network. A bond that joins them, Tl–Cl, has shortened from 4.14 to 3.52 Å.", "Another structure of this formula, one from Alexandria in space group C2/c, lies 1 meV per atom below the crystal, which counts as a tie, and its volume is about 6% larger.", "The Re ions lie on a symmetry axis and, by a rough count from the net moment, may have their d level partly filled. Uniform strains that split it led to no clearly lower state, but no run started from a Jahn–Teller distortion that alternates from ion to ion. So r²SCAN+rVV10 could have missed a gap that needs such a distortion, or an order of the orbitals or charges."], "on_the_method": {"known_error": "On compounds with a large volume per atom in our tests, it missed measured formation enthalpies by 0.06 eV per atom and volumes by 1.7% on average. Its competing phases and elements may have used any of our builds. Put on one zero, their energies agreed within 0.13 meV per atom in nine of ten, but about one magnetic run in fifty ended in another state."}}, "run_times": {"relaxation_and_ground_state": ["Our DFT code, r²SCAN+rVV10 single point, 6 runs (8 atoms): from 7 s (160 k-points, light settings) to 12 s (5×5×5 k-mesh, spin-polarised, light settings) on 4 vCPUs, summing to 57 s.", "Our DFT code, r²SCAN+rVV10 single point, 10 runs (spin-polarised, light settings): from 3 s (8 atoms, 144 k-points) to 22 s (32 atoms, 48 k-points) on 16 vCPUs, summing to 1.8 min.", "Our DFT code, r²SCAN+rVV10 relaxation, 8 runs (spin-polarised): from 6 s (8 atoms, 100 k-points, 2 steps) to 4.6 min (32 atoms, 256 k-points, 5 steps) on 16 vCPUs (AMD EPYC), summing to 8.3 min.", "Our DFT code, r²SCAN+rVV10 single point with band energies, 3 runs (8 atoms, 1,024 k-points, spin-polarised): from 14 s (bands at 38 k-points) to 44 s (bands at 250 k-points) on 16 vCPUs, summing to 79 s.", "Our DFT code, r²SCAN+rVV10 single point with density of states (8 atoms, 100 k-points, 800-point k-mesh for the density of states, spin-polarised): 14 s on 16 vCPUs (AMD EPYC).", "Our DFT code, r²SCAN+rVV10+SOC single point with density of states (8 atoms, 100 k-points, 800-point k-mesh for the density of states): 19 s on 16 vCPUs (AMD EPYC).", "Together these used 3.2 vCPU-hours."]}}